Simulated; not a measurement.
{"formula": "La2NBr2F", "space_group": "Ibam", "property": "electric field gradients and quadrupole couplings", "method": {"name": "r²SCAN", "program": "dft", "known_error": "In our tests on 74 crystals, 83 quadrupole couplings of various elements lay typically 10% from the measured ones, and within 25% four times in five, though small ones can be far off."}, "notes": ["The gradients are for atoms at rest. Vzz is the tensor's principal value of largest size. A coupling is the size of eQVzz/h, for the isotope's tabulated quadrupole moment Q (Stone, IAEA, INDC(NDS)-0833, 2021).", "The remaining notes are on the crystal's structure and ground state.", "The gap of a halide in r²SCAN is typically 25 to 35% too narrow, by our tests."], "caution": "Some of these results are doubtful; see the notes after them.", "structure": {"cell": {"a": 6.016, "b": 14.862, "c": 5.983}, "sites": [["La", "8j", 0.2154, 0.0838, 0], ["N", "4a", 0, 0, 0.25], ["Br", "8j", 0.2323, 0.3193, 0], ["F", "4b", 0.5, 0, 0.25]], "relaxed_in": "r²SCAN", "starting_structure": "a calculated one, made by putting other elements into a structure from the Materials Project or the Crystallography Open Database and relaxing it with the learned potential PET-OMat"}, "values": {"sites": {"La": {"Vzz_1e21_V_per_m2": 13.5, "asymmetry": 0.26, "isotope": "139La", "quadrupole_coupling_size_MHz": 67.3, "highest_NQR_line_MHz": 14.3}, "N": {"Vzz_1e21_V_per_m2": 0.63, "asymmetry": 0.89, "isotope": "14N", "quadrupole_coupling_size_MHz": 0.309, "highest_NQR_line_MHz": 0.301}, "Br": {"Vzz_1e21_V_per_m2": 1.96, "asymmetry": 0.95, "Vzz_axis": "at 13° to its shortest bond (to La)", "isotope": "79Br", "quadrupole_coupling_size_MHz": 14.6, "highest_NQR_line_MHz": 8.33}, "F": {"Vzz_1e21_V_per_m2": -1.14, "asymmetry": 0.13}}}, "ground_state": {"method": "r²SCAN", "program": "dft", "energy_above_hull_meV_per_atom": 0, "magnetic_order": "none"}, "notes_on_the_results": {"notes": ["By Löwdin's projections, Br's p orbital along the axis of Vzz holds 1.80 electrons, and the two across it 1.82 each on average. These counts move charge from anions to cations, so they compare only between sites with like neighbours, and to about 0.03 electron. In our tests an imbalance of under 0.2 electron followed the gradient poorly.", "Where the asymmetry is near 1, Vzz's sign and axis say little."]}, "run_times": {"this_property": ["r²SCAN single point with electric field gradients (12 atoms, 147 k-points): 10 s on 4 vCPUs (AMD EPYC).", "r²SCAN single point (12 atoms, 147 k-points): 16 s on 4 vCPUs (AMD EPYC).", "Together these used 1.7 vCPU-minutes."]}}